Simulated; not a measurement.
{"formula": "BaY2O4", "space_group": "Pnma", "property": "barrier to an ion's migration", "of": {"ion": "Ba", "charge": 2, "mechanism": "interstitial", "path": "the easiest that leads in all three directions"}, "method": {"name": "r²SCAN in a supercell, on paths from nudged elastic bands in the learned potential PET-MAD", "program": "The DFT code, with UPET 0.3.1 and ASE 3.30 for the paths", "known_error": "For insulators' own interstitials we have compared only four barriers with measurements, and plain r²SCAN was 0.2 to 0.4 eV too low for F in three fluorites, and 0.06 for Ag in AgBr; the highest of those barriers is about 1.0 eV."}, "notes": ["The barrier is the least energy, above the lowest form of one isolated interstitial, at which the hops that were found join into one network in three directions. The energy to make the interstitial, its binding to other defects, and zero-point motion are left out.", "The supercell has 84 atoms and repeats every 10.4 Å, with the crystal's lattice held. The interstitial is made by adding Ba²⁺, against a uniform background charge, so no polaron goes with it.", "The potential's own figures, the hops' lengths and the size corrections come from structures that the learned potential PET-MAD relaxed and DFT didn't. The potential was trained on r²SCAN, and has no notion of charge.", "Each energy has its own size correction, for the strain between the defect and its periodic copies, which the potential finds in a cell of 168 atoms.", "The search follows a limited number of forms and hops, and can miss a lower path.", "Fixed settings of the search for hops, unless a run says otherwise: BFGS relaxes the defect's forms to 0.015 eV/Å or for 150 steps, whichever comes first. Each hop is first relaxed halfway along, in up to 5 of the roomiest ways past the atoms in between. Only hops that may bear on a barrier, and a few more, get a band, by one of those ways. Another way gets one only if its middle lies below that band's top, so a lower way can be missed. A band starts with 5 to 9 images between its ends, and has springs of 1 eV/Å² and the improved tangent. FIRE moves it to 0.3 eV/Å or for 25 steps, and then, with its top image climbing and looser limits for the others, to 0.04 eV/Å or for 80 steps. A band that passes a resting place is split there. A top image that hasn't settled is then moved on its own, by BFGS. A hop is given up if its ends relax to other places, if over 0.12 eV/Å is left on its top image, or if an atom jumps over 2.2 Å between images. In a larger cell BFGS relaxes each form and saddle to 0.01 eV/Å or for 110 steps, with a saddle kept from moving along its unstable mode, or along its band if none is found. It counts as lost there if its fastest atom's distance to one of its 4 nearest neighbours changes by over 0.3 Å. Any band still running 120 minutes into the search is stopped, and so is any relaxation at 180 minutes.", "Fixed settings of the denser bands in PET-MAD: up to 12 hops that still have no saddle, and may decide the easiest path or the barrier that was asked for, get such bands from two starts, and keep the lower. Those have 7 to 35 images between their ends, whatever number the run has set, and springs of 5 eV/Å². FIRE moves them whole for up to 250 steps, and only then do their top images climb, by BFGS. They are given up 220 minutes into the search, and in this potential the search's other two limits on time are 180 minutes longer than usual.", "Fixed settings of DFT's correction of a hop: it takes up to 10 quasi-Newton steps, which start from the potential's force constants and move no atom over 0.2 Å. They end once the next is predicted to change the energy by under 0.02 eV, or 0.06 after the last that is allowed, and that change is added. A saddle whose first forces reach 0.15 eV/Å (rms) is also tested by a step off it, if any step is left.", "The remaining notes are on the crystal's structure and ground state.", "The gap in r²SCAN is typically 20 to 30% too narrow, by our tests."], "caution": "The crystal's structure or ground state is in some doubt; see the notes after the results.", "values": {"barrier_in_all_three_directions_eV": 1.8, "hops_calculated_in_DFT": [{"between": "form A and form A", "atoms_move_by_Å": [4.31, 2.07], "saddle_above_the_lowest_form_eV": 1.8}, {"between": "form A and form B", "length_Å": 4.71, "saddle_above_the_lowest_form_eV": 1.81}], "neighbours_of_the_ion_that_moves_farthest": {"at_the_limiting_saddle": "4 O at 2.27 to 2.45 Å and 3 Y at 2.78 to 2.89 Å", "nearest_other_atom_there": "Ba at 3.09 Å", "nearest_O_there_had_they_not_moved": "1.58 to 2.40 Å"}, "size_correction_in_the_barrier_eV": -0.37, "by_the_learned_potential_alone": {"barrier_in_all_three_directions_eV": 1.87, "energies_along_the_limiting_hop_without_size_correction_eV": [0.49, 0.72, 1.45, 2.23, 1.84, 1.21, 0.79, 0.61, 0.5], "limiting_hop_bows_by_Å": 0.7}}, "structure": {"cell": {"a": 10.412, "b": 3.455, "c": 12.127}, "sites": [["Ba", "4c", 0.2468, 0.25, 0.1491], ["Y", "4c", 0.0735, 0.25, 0.3889], ["Y", "4c", 0.078, 0.25, 0.8911], ["O", "4c", 0.0709, 0.25, 0.5742], ["O", "4c", 0.2906, 0.25, 0.8405], ["O", "4c", 0.384, 0.25, 0.5183], ["O", "4c", 0.4813, 0.25, 0.283]], "relaxed_in": "r²SCAN", "starting_structure": "a calculated one from the Materials Project"}, "ground_state": {"method": "r²SCAN", "program": "dft", "energy_above_hull_meV_per_atom": 0, "magnetic_order": "none"}, "notes_on_the_results": {"notes": ["As the potential relaxes it, without DFT, the interstitial can rest in several forms. The lowest turned up only along one of the paths, and is at (0.13, 0.18, 0.42), with 5 O at 2.39 to 2.78 Å, 1 more O at 2.80 Å and 2 Y at 2.94 to 3.35 Å (1 atom of Y has moved 2.4 Å). Form A, which is 0.40 eV higher, is at (0.22, 0.68, 0.48), with 5 O at 2.31 to 2.65 Å, 3 Y at 2.88 to 2.95 Å and 1 Ba at 2.90 Å. Form B, which is 0.98 eV higher, is at (0.06, 0.25, 0.77), with 4 O at 2.32 to 2.63 Å and 1 Y at 2.77 Å (1 atom of Y has moved 1.3 Å). Form C, which is 1.09 eV higher, is at (0.07, 0.66, 0.24), with 4 O at 2.27 to 2.64 Å, 1 more O at 2.68 Å, 3 Y at 2.85 to 3.05 Å and 2 Ba at 3.04 to 3.15 Å.", "The path also needs 3 other kinds of hop, with lower saddles, which this calculation left to the potential. As the potential relaxes it, form A has equivalent places 0.5 Å apart, which the search counts as one. No saddle was sought for the step between them, so if the path needs that step, the barrier may be higher.", "On the potential's interstitial and saddle, r²SCAN found forces of 0.11 eV/Å (rms). Relaxing them in r²SCAN moved atoms by up to 0.09 Å. That took 1 step for the interstitial and 1 step for the saddle.", "Of 32 candidate hops, the potential has a finished band for 27. The search dropped 4 of the 32 beforehand, for lying over about 5 eV halfway or for sliding to another resting place. With no correction for the cell's size, it has the limiting hop's top at 2.23 eV. The lowest hops that this calculation left to the potential are one from form C to form C, of 3.46 Å along b, with its top at 1.14 eV; one from form A to form A, of 3.46 Å along b, at 1.29 eV; one from form A to form C, in which 2 atoms move together, by 2.57 and 2.07 Å, at 1.33 eV. Those with no finished band include one from form A to form A, of 4.76 Å, whose roughly relaxed middle lies at 4.23 eV.", "The easiest path, which crosses the crystal along b, takes 1.11 eV, by a calculation that rests partly on structures which only the potential relaxed.", "In the supercell the potential has 1.29 eV for the saddle that limits its own easiest path, and on the same structures, with no atom moved, a second potential, PET-OMat, has 1.57 eV.", "The remaining notes are on the crystal's structure and ground state.", "Learned potentials relaxed some other structures of this formula and put them higher, and DFT didn't calculate them, so one may still be lower."]}, "run_times": {"this_property": ["The learned potential PET-MAD, relaxations and nudged elastic bands for an interstitial's hops, then single points of the smaller cell in PET-OMat (85 atoms, at least 27 paths, minima and saddles relaxed again with 169 atoms): 2.1 h on 16 vCPUs (AMD EPYC).", "The learned potential PET-MAD, finite-difference Hessian to precondition DFT's steps, 3 runs (85 atoms): 56 s to 1.7 min each on 4 vCPUs, summing to 4.3 min.", "r²SCAN single point, 6 runs (85 atoms, 1 k-point, charged cell): 28 to 34 s each on 4 vCPUs, summing to 3.1 min.", "Together these used 34 vCPU-hours."]}}